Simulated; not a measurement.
{"formula": "Mn4Ir2GaSi", "space_group": "P-4m2", "property": "magnetic ground state among collinear orders", "method": {"name": "r²SCAN", "program": "dft", "known_error": "On metals of V to Ni other than oxides and halides in our tests, it told rightly whether a magnet has a net moment or is an antiferromagnet in 82 of 96, made strong magnets' net moments 14% too large on average, and gave moments to 13 of 22 that have no magnetic order. Its competing phases and elements may have used any of our builds. Put on one zero, their energies agreed within 0.13 meV per atom in nine of ten, but about one magnetic run in fifty ended in another state."}, "notes": ["The moments are spins alone, and a site's is that within a sphere whose radius is about 0.4 of its atom's shortest bond.", "A label such as Mn1 counts that element's sites, in the structure's order.", "The values with spin–orbit coupling rest on a further run, with no atom moved and the spins started along c. All the others leave it out.", "The polarisation is averaged over about 0.1 eV.", "Moments that are too large can reverse the polarisation's sign, as they do in iron.", "In our tests r²SCAN made most magnetic metals' net moments too large, a few by over half. A weak moment can be several times too large, and even a large one may not be real.", "r²SCAN's large moments on Mn made several metals' volumes over 5% too large in our tests."], "caution": "Some of these results are doubtful; see the notes after them.", "values": {"magnetic_order": "ferrimagnetic", "kind_of_order_is_decided_in_this_method": true, "net_moment_μB_per_formula_unit": 0.95, "magnetisation_T": 0.1, "site_moments_μB": {"Mn1": 3.65, "Mn2": 3.51, "Mn3": -3.27, "Ir": 0.08, "Si": 0.04}, "spin_polarisation_at_fermi_level_percent": 78, "with_spin_orbit": {"sizes_of_spin_moments_μB": {"Mn": {"from": 3.25, "to": 3.65}}, "net_spin_moment_μB_per_formula_unit": 0.94}, "without_it_on_the_same_k_points": {"sizes_of_spin_moments_μB": {"Mn": {"from": 3.26, "to": 3.65}}, "net_spin_moment_μB_per_formula_unit": 0.96}, "list_of_orders": [{"order": "the ground state's order (spins opposed in all of the Mn2–Mn3 pairs at 2.63 Å, all of the Mn1–Mn3 pairs at 2.66 Å and none of the Mn1–Mn1 pairs at 3.84 Å)", "energy_meV_per_magnetic_atom": -312}, {"order": "spins opposed in half of the Mn2–Mn3 pairs at 2.63 Å, half of the Mn1–Mn3 pairs at 2.66 Å and none of the Mn1–Mn1 pairs at 3.84 Å", "energy_meV_per_magnetic_atom": -163}, {"order": "spins opposed in all of the Mn2–Mn3 pairs at 2.63 Å, none of the Mn1–Mn3 pairs at 2.66 Å and none of the Mn1–Mn1 pairs at 3.84 Å", "energy_meV_per_magnetic_atom": -140}, {"order": "parallel spins", "energy_meV_per_magnetic_atom": 0}]}, "structure": {"cell": {"a": 3.839, "c": 7.284}, "sites": [["Mn", "1a", 0, 0, 0], ["Mn", "1c", 0.5, 0.5, 0.5], ["Mn", "2g", 0, 0.5, 0.2529], ["Ir", "2g", 0, 0.5, 0.7399], ["Ga", "1b", 0.5, 0.5, 0], ["Si", "1d", 0, 0, 0.5]], "relaxed_in": "r²SCAN", "starting_structure": "a calculated one from the Open Quantum Materials Database"}, "ground_state": {"method": "r²SCAN", "program": "dft", "energy_above_hull_meV_per_atom": 4}, "notes_on_the_results": {"notes": ["By their coarse meshes of k-points, the list's energies can be several meV off.", "The crystal's relaxation moved far from the starting structure.", "Spins are opposed in all of the Mn2–Mn3 pairs at 2.63 Å and in all of the Mn1–Mn3 pairs at 2.66 Å.", "This is the lowest state found from 23 collinear starts. The list's distances and energies, per Mn, are from rougher runs with fewer k-points, on one structure close to the final one. With the two compared states relaxed and with the full k-points, this state lies 230 meV per Mn below parallel spins. The list leaves out further states, from −129 up."]}}